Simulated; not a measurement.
{"formula": "CaCuScTeS2", "space_group": "Cmcm", "property": "band gap under pressure", "method": {"name": "r²SCAN, from cells of slightly less and more volume with the shape and atoms relaxed, at 0 K", "program": "dft", "known_error": "In our tests of r²SCAN on nine mostly stiff crystals without moments, the gap's dE/d ln V was on average 1.0 eV from the measured one and its dE/dP 7 meV per GPa, though a soft crystal's error per GPa can be many times that."}, "notes": ["The slopes leave out spin–orbit coupling, which can change them.", "The remaining notes are on the crystal's structure and ground state.", "r²SCAN puts Cu's and Ag's filled d levels too high, so such a compound's gap is typically 0.6 to 1.1 eV too narrow, and can close."], "caution": "Some of these results are doubtful; see the notes after them.", "values": {"gap_slope_with_pressure_meV_per_GPa": 18.1, "gap_slope_with_log_volume_eV": -0.85, "least_direct_gap_slope_with_log_volume_eV": -0.85, "hydrostatic_bulk_modulus_GPa": 46.7}, "structure": {"cell": {"a": 3.835, "b": 13.493, "c": 10.493}, "sites": [["Ca", "4c", 0, 0.2046, 0.25], ["Cu", "4c", 0, 0.5184, 0.25], ["Sc", "4a", 0, 0, 0], ["Te", "4c", 0, 0.892, 0.25], ["S", "8f", 0, 0.3813, 0.5752]], "relaxed_in": "r²SCAN", "starting_structure": "a calculated one from the Open Quantum Materials Database"}, "ground_state": {"method": "r²SCAN", "program": "dft", "energy_above_hull_meV_per_atom": 92, "band_gap_eV": 0.34, "band_gap_with_spin_orbit_eV": 0.3, "magnetic_order": "none"}, "notes_on_the_results": {"notes": ["With 1% less and more volume (steps of 0.01 in ln V), and the shape and atoms relaxed, the pressure changes by +0.48 and −0.46 GPa, which is a bulk modulus of 46.7 GPa. Each 1% of volume changes a by 0.19%, b by 0.44% and c by 0.37%.", "The r²SCAN gap changes by +9 meV when squeezed and by −8 meV when stretched, so dE/d ln V is −0.85 eV and dE/dP is 18.1 meV per GPa.", "The gap stays direct, so the least direct gap has nearly the same slope.", "In this method a strain lowers the structure's energy, so it is mechanically unstable, and these results are for it with its symmetry kept.", "A slope of under 1 eV in the volume is within the method's error, so even its sign is unsure."]}, "run_times": {"this_property": ["r²SCAN relaxation in a fixed cell, 6 runs (12 atoms, 180 k-points): from 10 s (1 step) to 23 s (5 steps) on 16 vCPUs (Intel Xeon), summing to 97 s.", "r²SCAN single point with band energies, 3 runs (12 atoms, 96 k-points, bands at 31 k-points): 30 to 31 s each on 4 vCPUs (Intel Xeon), summing to 92 s.", "Together these used 32 vCPU-minutes."]}}